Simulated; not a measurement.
{"formula": "TlSrTbBr6", "space_group": "P-31c", "property": "refractive index and optical absorption", "method": {"name": "r²SCAN+rVV10 by independent particles, moved to HSE06's gap, without excitons, local fields, phonons or spin–orbit coupling", "program": "our DFT code", "known_error": "We have no test with 4f electrons held in the core, and in our tests on 54 other crystals with direct gaps over 1.2 eV, it missed the refractive index measured below the gap by 3% on average."}, "notes": ["The 4f electrons of Tb are held in the core, so every transition from or to them is missing, and the real crystal can absorb light below these onsets.", "The onsets share the error of HSE06's gap. In our tests on ten halides of Tl or Pb, HSE06 without spin–orbit coupling missed the measured gap by 0.3 eV on average, either way.", "In our tests on five halides of Tl or Pb, HSE06's gap with the coupling was 0.4 to 1.0 eV narrower than the measured one.", "The remaining notes are on the crystal's structure and ground state.", "Tb is calculated as trivalent, with its 4f electrons held in the core, so their moment and levels are left out. Its PAW file is pslibrary's, regenerated with an added f projector that was set by agreement with VASP.", "The gap in r²SCAN+rVV10 is usually too narrow, but the 4f levels that are left out, above all Pr's and Tb's, can really lie inside a wide gap, and make the real one narrower still.", "With spin–orbit coupling a gap in r²SCAN+rVV10 is usually too narrow, so it needn't be nearer the real one than the gap without.", "The ground state's values with spin–orbit coupling are our DFT code's without it, plus the changes that VASP finds in r²SCAN, since our DFT code can't add it with our PAW files that hold 4f electrons in the core."], "caution": "Some of these results are doubtful; see the notes after them.", "values": {"refractive_index_at_long_wavelengths": 1.85, "electronic_permittivity": 3.42, "refractive_index_at_589_nm": 1.9, "refractive_index_at_589_nm_by_polarisation": {"across c": 1.9, "along c": 1.88}, "birefringence_at_long_wavelengths": 0.02, "birefringence_at_589_nm": 0.021, "abbe_number": 24, "onset_of_direct_absorption_at_1_per_μm_eV": 4.82, "onset_above_band_gap_eV": 0.27, "onset_of_direct_absorption_at_10_per_μm_eV": 5.03, "direct_absorption_at_589_nm_per_μm": 0, "efficiency_of_an_ideal_solar_cell_0.5_μm_thick_by_direct_absorption_percent": 0.0}, "structure": {"cell": {"a": 7.616, "c": 13.36}, "sites": [["Tl", "2b", 0, 0, 0], ["Sr", "2c", "1/3", "2/3", 0.25], ["Tb", "2d", "2/3", "1/3", 0.25], ["Br", "12i", 0.0227, 0.3782, 0.628]], "relaxed_in": "r²SCAN+rVV10", "starting_structure": "a calculated one from the Alexandria database"}, "ground_state": {"method": "r²SCAN+rVV10", "program": "our DFT code", "energy_above_hull_meV_per_atom": 39, "magnetic_order_without_4f_moments": "none"}, "notes_on_the_results": {"notes": ["Every transition is moved up by 0.57 eV, which makes the least direct gap 4.76 eV, as in HSE06. The band gap in HSE06 is 4.55 eV, and without phonons nothing is absorbed between the two.", "The transition across r²SCAN+rVV10's least direct gap, at Γ, is allowed: its Kane energy 2|p|²/m is 1.29 eV, as a mean over polarisations (1.5 across c and 0.81 along c). That is summed over the 3 transitions within about 0.03 eV of the lowest.", "The polarisations' onsets lie close together: their spread, from where one reaches 1 per μm to where all do, is 0.07 eV.", "Up to 12 eV, the mean ε₂, smoothed by 0.1 eV, has peaks of 2.6 at 5.2 eV, 5.3 at 6.1 eV, 3.9 at 8.0 eV and 3.9 at 9.2 eV.", "Spin–orbit coupling, which is left out, narrows the least direct gap by an estimated 0.33 eV, and may move the onsets by as much.", "The remaining notes are on the crystal's structure and ground state.", "The ground state's band edges weren't searched for again with spin–orbit coupling, so its gap with that may be too wide."]}, "run_times": {"this_property": ["Our DFT code, HSE06 single point with band energies (18 atoms, 12 k-points, bands at 2 k-points): 2.0 min on 16 vCPUs (Intel Xeon).", "Our DFT code, r²SCAN+rVV10 single point with independent-particle optics (18 atoms, 48 k-points, 209 bands, k·p interpolation between the k-points): 3.2 min on 4 vCPUs (Intel Xeon).", "Our DFT code, r²SCAN+rVV10 single point with independent-particle optics (18 atoms, 48 k-points, 1 k-point for the optics, 72 empty bands): 76 s on 4 vCPUs (Intel Xeon).", "Together these used 49 vCPU-minutes."]}}